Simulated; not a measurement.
{"formula": "Eu2Zn2P3", "space_group": "C2/m", "property": "magnetic ground state among collinear orders", "method": {"name": "r²SCAN", "program": "dft", "known_error": "On compounds whose moments are Eu's in our tests, it told rightly whether a magnet has a net moment or is an antiferromagnet in 40 of 65, gave a net moment to 25 of the 51 antiferromagnets, and gave moments to all 6 that have no magnetic order. Its competing phases and elements may have used one too. Put on one zero, their energies agreed within 0.13 meV per atom in nine of ten, but about one magnetic run in fifty ended in another state."}, "notes": ["The moments are spins alone, and a site's is that within a sphere whose radius is about 0.4 of its atom's shortest bond.", "A label such as Eu1 counts that element's sites, in the structure's order.", "The polarisation is averaged over about 0.1 eV.", "r²SCAN can make the volume of a compound of divalent Eu 5% too small.", "r²SCAN can choose the wrong magnetic order in a metal."], "caution": "Some of these results are doubtful; see the notes after them.", "structure": {"cell": {"a": 15.428, "b": 4.095, "c": 11.436, "beta": 126.58}, "sites": [["Eu", "4i", 0.1068, 0, 0.4502], ["Eu", "4i", 0.2299, 0, 0.8332], ["Zn", "4i", 0.0906, 0, 0.1527], ["Zn", "4i", 0.4567, 0, 0.1828], ["P", "4i", 0.1117, 0, 0.9599], ["P", "4i", 0.3483, 0, 0.7026], ["P", "4i", 0.4274, 0, 0.38]], "relaxed_in": "r²SCAN", "starting_structure": "a measured one from the Crystallography Open Database"}, "values": {"magnetic_order": "ferromagnetic", "kind_of_order_is_decided_in_this_method": true, "net_moment_μB_per_formula_unit": 13.97, "magnetisation_T": 1.12, "site_moments_μB": {"Eu1": 6.79, "Eu2": 6.76, "P2": -0.04, "P3": -0.03}, "spin_polarisation_at_fermi_level_percent": 62, "list_of_orders": [{"order": "parallel spins", "energy_meV_per_magnetic_atom": 0}, {"order": "spins opposed in none of the Eu1–Eu2 pairs at 3.59 Å, all of the Eu2–Eu2 pairs at 4.04 Å, none of the Eu1–Eu1 pairs at 4.08 Å and none at 4.36 Å", "energy_meV_per_magnetic_atom": 6.3}, {"order": "spins opposed in none of the Eu1–Eu2 pairs at 3.59 Å, none of the Eu2–Eu2 pairs at 4.04 Å, none of the Eu1–Eu1 pairs at 4.08 Å and all at 4.36 Å", "energy_meV_per_magnetic_atom": 6.5}, {"order": "spins opposed in all of the Eu1–Eu2 pairs at 3.59 Å, none of the Eu2–Eu2 pairs at 4.04 Å, all of the Eu1–Eu1 pairs at 4.08 Å and all at 4.36 Å", "energy_meV_per_magnetic_atom": 15.9}]}, "ground_state": {"method": "r²SCAN", "program": "dft", "energy_above_hull_meV_per_atom": 0}, "notes_on_the_results": {"notes": ["By their coarse meshes of k-points, the list's energies can be several meV off.", "This is the lowest state found from 25 collinear starts. The list's distances and energies, per Eu, are from rougher runs with fewer k-points, on the structure relaxed from parallel spins. With the full k-points, and relaxed only where that promised a gain, the best other state lies 6.3 meV per Eu higher. The list leaves out further states, from +8.9 up.", "It isn't a half-metal: the minority spin has a gap of 0.64 eV, but the Fermi level lies 0.12 eV above it. r²SCAN puts europium's filled 4f states too high, which often closes a gap, and then makes its magnetic order and spin polarisation unreliable. In that functional the crystal's electrons nearly fill whole bands, so the real one may well be a semiconductor."]}}